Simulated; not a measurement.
{"formula": "Si2N3H", "space_group": "Cmc2_1", "property": "Bader charges", "method": {"name": "r²SCAN, with Bader's analysis of the density", "program": "our DFT code", "known_error": "In our tests on over 100 crystals, our DFT code's and VASP's mean charges of an element differed by 0.01 e in the median, and by about 0.3 e at most, in perchlorates, where our DFT code's match a calculation with all the electrons."}, "notes": ["Sites are numbered by element in the order of the structure's list, and are given only where an element's atoms differ by 0.05 e or more.", "A Bader charge is not an oxidation state: in a salt it's usually smaller, and in an alloy it also counts how the atoms share the space.", "Our own script averages the atoms' charges, and gives any maximum of the density on a bond between two like atoms of a non-metal or metalloid to those atoms.", "The remaining notes are on the crystal's structure and ground state.", "The gap in r²SCAN is typically 20 to 30% too narrow, by our tests."], "values": {"mean_charges_e": {"Si": 3.21, "N": -2.28, "H": 0.42}, "charges_of_unlike_sites_e": {"N1": -2.03, "N2": -2.41}, "mean_basin_volumes_Å3": {"Si": 3.1, "N": 16.8, "H": 3.5}}, "structure": {"cell": {"a": 9.198, "b": 5.416, "c": 4.821}, "sites": [["Si", "8b", 0.1744, 0.1586, 0], ["N", "4a", 0, 0.2578, 0.0669], ["N", "8b", 0.2105, 0.1255, 0.6503], ["H", "4a", 0, 0.4003, 0.2045]], "relaxed_in": "r²SCAN", "starting_structure": "a calculated one from the Alexandria database"}, "ground_state": {"method": "r²SCAN", "program": "our DFT code", "energy_above_hull_meV_per_atom": 0, "magnetic_order": "none"}, "run_times": {"this_property": ["Our DFT code, r²SCAN single point with Bader charges (12 atoms, 300 k-points): 13 s on 4 vCPUs (AMD EPYC)."]}}